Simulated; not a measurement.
{"formula": "Y12Ni6Bi", "space_group": "Im-3", "property": "a calculation that gave no result", "of": {"calculation": "magnetocrystalline anisotropy", "settings": {"functional": "r2SCAN", "self-consistent": false}}, "method": {"name": "magnetocrystalline anisotropy, for the crystal as relaxed in r²SCAN", "program": "dft"}, "caution": "The crystal's structure or ground state is in some doubt; see the notes after the results.", "structure": {"cell": {"a": 9.775}, "sites": [["Y", "24g", 0, 0.1899, 0.3076], ["Ni", "12e", 0.1204, 0, 0.5], ["Bi", "2a", 0, 0, 0]], "relaxed_in": "r²SCAN", "starting_structure": "a calculated one from the Alexandria database"}, "ground_state": {"method": "r²SCAN", "program": "dft", "energy_above_hull_meV_per_atom": 0, "magnetic_order": "ferromagnetic", "kind_of_order_is_decided_in_this_method": false}, "notes_on_the_results": {"notes": ["No orbital moments are given, since the spins' response to spin–orbit coupling could not be solved. By its cubic symmetry the crystal has no anisotropy of second order.", "The remaining notes are on the crystal's structure and ground state.", "The magnetic order is undecided, since the lowest states are too close to rank with confidence. DFT often gives a metal weak moments that the real one lacks, so this one's may not be real."]}, "run_times": {"this_calculation": ["r²SCAN single point with force-theorem magnetic anisotropy, stopped by an error (19 atoms, 5×5×5 k-mesh, spin-polarised): 80 s on 16 vCPUs (AMD EPYC)."]}}